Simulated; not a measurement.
{"formula": "C4H12FeN10S4", "space_group": "P-1", "property": "Bader charges", "method": {"name": "r²SCAN+rVV10, with Bader's analysis of the density", "program": "our DFT code", "known_error": "In our tests on over 100 crystals, our DFT code's and VASP's mean charges of an element differed by 0.01 e in the median, and by about 0.3 e at most, in perchlorates, where our DFT code's match a calculation with all the electrons."}, "notes": ["Sites are numbered by element in the order of the structure's list, and are given only where an element's atoms differ by 0.05 e or more.", "A Bader charge is not an oxidation state: in a salt it's usually smaller, and in an alloy it also counts how the atoms share the space.", "Our own script averages the atoms' charges, and gives any maximum of the density on a bond between two like atoms of a non-metal or metalloid to those atoms.", "The remaining notes are on the crystal's structure and ground state.", "In a crystal of molecules, the gap in r²SCAN+rVV10 was typically 35 to 45% narrower than by G₀W₀ in our tests."], "caution": "The crystal's structure or ground state is in some doubt; see the notes after the results.", "values": {"mean_charges_e": {"Fe": 1.17, "C": 0.73, "N": -0.95, "H": 0.45, "S": 0.01}, "charges_of_unlike_sites_e": {"C1": 0.95, "C2": 0.51, "N1": -0.72, "N2": -0.95, "N3": -0.72, "N4": -0.92, "N5": -1.43, "H1": 0.42, "H2": 0.5, "H3": 0.42, "H4": 0.44, "H5": 0.46, "H6": 0.44, "S1": -0.09, "S2": 0.1}, "mean_basin_volumes_Å3": {"Fe": 8.6, "C": 8.6, "N": 13.2, "H": 3.3, "S": 28.1}}, "structure": {"cell": {"a": 5.164, "b": 7.783, "c": 8.396, "alpha": 78.96, "beta": 84.48, "gamma": 87.22}, "sites": [["Fe", "1a", 0, 0, 0], ["C", "2i", 0.1123, 0.8588, 0.6867], ["C", "2i", 0.3419, 0.6882, 0.1515], ["N", "2i", 0.0695, 0.6737, 0.5008], ["N", "2i", 0.093, 0.2207, 0.2293], ["N", "2i", 0.1986, 0.1728, 0.0818], ["N", "2i", 0.1951, 0.8102, 0.5458], ["N", "2i", 0.2143, 0.8103, 0.0965], ["H", "2i", -0.015, 0.7219, 0.3958], ["H", "2i", 0.1811, 0.3166, 0.2706], ["H", "2i", 0.2054, 0.58, 0.4784], ["H", "2i", 0.2126, 0.286, -0.0038], ["H", "2i", 0.3556, 0.864, 0.4787], ["H", "2i", 0.3851, 0.1269, 0.1006], ["S", "2i", 0.2612, 0.0185, 0.7558], ["S", "2i", 0.4682, 0.4748, 0.7725]], "relaxed_in": "r²SCAN+rVV10", "starting_structure": "a measured one from the Crystallography Open Database"}, "ground_state": {"method": "r²SCAN+rVV10", "program": "our DFT code", "energy_above_hull_meV_per_atom": 222, "magnetic_order": "none"}, "notes_on_the_results": {"notes": ["The remaining notes are on the crystal's structure and ground state.", "Its volume ends 8% smaller than in the measured structure from which it began. The calculation leaves out thermal and zero-point expansion.", "An atom of Fe has a shortest bond of 1.90 Å, against 2.12 in the starting structure. So it may have ended in a lower spin state than the real crystal's, and then the structure, moments and gap aren't the real one's."]}, "run_times": {"this_property": ["Our DFT code, r²SCAN+rVV10 single point with Bader charges (31 atoms, 120 k-points): 20 s on 16 vCPUs (Intel Xeon)."]}}